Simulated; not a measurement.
{"formula": "La2MgGaN", "space_group": "P4/mmm", "property": "Bader charges", "method": {"name": "r²SCAN, with Bader's analysis of the density", "program": "our DFT code", "known_error": "In our tests on over 100 crystals, our DFT code's and VASP's mean charges of an element differed by 0.01 e in the median, and by about 0.3 e at most, in perchlorates, where our DFT code's match a calculation with all the electrons."}, "notes": ["A Bader charge is not an oxidation state: in a salt it's usually smaller, and in an alloy it also counts how the atoms share the space.", "Our own script averages the atoms' charges, and gives any maximum of the density on a bond between two like atoms of a non-metal or metalloid to those atoms.", "Electrons between the atoms, as in an electride, count as an atom's unless the density has a maximum there."], "values": {"mean_charges_e": {"La": 1.38, "Mg": 1.43, "Ga": -2.08, "N": -2.1}, "mean_basin_volumes_Å3": {"La": 23.9, "Mg": 8.4, "Ga": 39.8, "N": 17.8}}, "structure": {"cell": {"a": 5.13, "c": 4.326}, "sites": [["La", "2e", 0, 0.5, 0.5], ["Mg", "1a", 0, 0, 0], ["Ga", "1c", 0.5, 0.5, 0], ["N", "1b", 0, 0, 0.5]], "relaxed_in": "r²SCAN", "starting_structure": "a calculated one from the Alexandria database"}, "ground_state": {"method": "r²SCAN", "program": "our DFT code", "energy_above_hull_meV_per_atom": 98, "magnetic_order": "none"}, "run_times": {"this_property": ["Our DFT code, r²SCAN single point with Bader charges (5 atoms, 768 k-points): 17 s on 4 vCPUs (Intel Xeon)."]}}